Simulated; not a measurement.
{"formula": "Y4Ga2O9", "space_group": "Pbcn", "property": "band gap", "method": {"name": "HSE06, without phonons or spin–orbit coupling, but for the values that name the coupling", "program": "dft", "known_error": "In our tests on crystals other than halides to which it gave 4 to 6 eV, HSE06 missed 14 measured band gaps by 0.4 eV on average, nearly always too narrow, and 28 edges of absorption by as much, either way."}, "caution": "The crystal's structure or ground state is in some doubt; see the notes after the results.", "structure": {"cell": {"a": 12.75, "b": 5.965, "c": 10.764}, "sites": [["Y", "8d", 0.0226, 0.2451, 0.0772], ["Y", "8d", 0.1231, 0.2466, 0.7126], ["Ga", "8d", 0.2418, 0.4498, 0.4652], ["O", "4c", 0, 0.4551, 0.25], ["O", "8d", 0.0316, 0.0987, 0.8744], ["O", "8d", 0.107, 0.4294, 0.5264], ["O", "8d", 0.1818, 0.0642, 0.1092], ["O", "8d", 0.2451, 0.3008, 0.8655]], "relaxed_in": "r²SCAN", "starting_structure": "a calculated one from the Alexandria database"}, "values": {"band_gap_eV": 5.21, "gap_type": "direct", "valence_top_at": "Γ", "conduction_bottom_at": "Γ", "least_direct_gap_eV": 5.21, "band_gap_with_spin_orbit_eV": 5.2}, "ground_state": {"method": "r²SCAN", "program": "dft", "energy_above_hull_meV_per_atom": 59, "band_gap_eV": 4.19, "magnetic_order": "none"}, "notes_on_the_results": {"notes": ["The gap with spin–orbit coupling is HSE06's, less the 0.01 eV that the coupling takes from the gap in r²SCAN on this structure.", "The remaining notes are on the crystal's structure and ground state.", "Another structure of this formula, one from the Materials Project in space group P2_1/c, lies 29 meV per atom below the crystal."]}, "run_times": {"this_property": ["HSE06 single point with band energies (60 atoms, 8 k-points, bands at 6 k-points): 56 s on 32 vCPUs (Intel Xeon).", "r²SCAN+SOC single point with band energies (60 atoms, 16 k-points, with a search for the band edges over many further k-points): 59 s on 16 vCPUs (AMD EPYC).", "Together these used 46 vCPU-minutes.", "Of these, the runs added for a study of the band edges with spin–orbit coupling (methods run: r²SCAN+SOC) used 16 vCPU-minutes.", "A calculation may also rest on runs that weren't added for it."]}}